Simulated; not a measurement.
{"formula": "Na2Co3Cl8", "space_group": "R-3m", "property": "relaxed structure and formation energy", "method": {"name": "r²SCAN+U (U = 2.3 eV on Co)", "program": "dft", "known_error": "On oxides and halides with a U in our tests, it missed measured formation enthalpies by 0.03 eV per atom and volumes by 1% on average. Its competing phases and elements may have used any of our builds. Put on one zero, their energies agreed within 0.13 meV per atom in nine of ten, but about one magnetic run in fifty ended in another state."}, "notes": ["A learned potential took the relaxation's first steps, and DFT finished it. No distortion of lower symmetry was looked for, except any that an order of spins or orbitals brings, so the crystal may be unstable against one.", "The hull is built from a list of measured and predicted phases of these elements, in the same method. Most of those were relaxed by a learned potential and then loosely by DFT, which in a few left the potential's cell as it was.", "The energies of the metals with a U, and of O₂, F₂ and Cl₂, each have a shift that is fitted to measured formation enthalpies.", "A label such as Cl1 counts that element's sites, in the structure's order.", "The formation energy is relative to bcc Na, Co's fitted energy and Cl₂'s fitted energy.", "Our list of phases has no other structure of this formula, so none was compared.", "Its gap is called direct or indirect in the zone of the magnetic cell, which is twice as large as the crystal's primitive cell and folds its bands.", "In our tests on five chlorides and bromides, the gap in r²SCAN with a U was up to 1.5 eV too narrow.", "r²SCAN+U can choose the wrong magnetic order, or give one to a crystal that really has none."], "caution": "Some of these results are doubtful; see the notes after them.", "structure": {"cell": {"a": 7.257, "c": 19.284}, "sites": [["Na", "6c", 0, 0, 0.3411], ["Co", "9d", 0.5, 0, 0.5], ["Cl", "6c", 0, 0, 0.0978], ["Cl", "18h", 0.1588, 0.8412, 0.237]], "relaxed_in": "r²SCAN+U (U = 2.3 eV on Co)", "before_relaxation": {"source": "a guess, made by putting other elements into another crystal's structure, and relaxing or resizing it with learned potentials", "space_group": "R-3m", "cell": {"a": 7.258, "c": 19.333}, "sites": [["Na", "6c", 0, 0, 0.3426], ["Co", "9d", 0.5, 0, 0.5], ["Cl", "6c", 0, 0, 0.0985], ["Cl", "18h", 0.1574, 0.8426, 0.2368]]}}, "values": {"formation_energy_eV_per_atom": -1.373, "energy_above_hull_meV_per_atom": 12, "band_gap_eV": 3.24, "gap_is_direct": true, "least_direct_gap_eV": 3.24, "density_g_per_cm3": 2.87, "volume_Å3_per_atom": 22.55, "magnetic_order": "antiferromagnetic", "kind_of_order_is_decided_in_this_method": true, "net_moment_μB_per_formula_unit": 0.0, "dimensions_of_bonding": 3, "is_polar": false, "nearest_neighbours_Å": {"Co–Cl": 2.46, "Na–Cl": 2.78}, "neighbours": {"Na": "6 Cl (3 at 2.78 and 3 at 2.83 Å) [NaCl₆ trigonal prism]", "Co": "6 Cl (4 at 2.46 and 2 at 2.48 Å) [CoCl₆ octahedron, angles 85 to 95°]", "Cl1": "3 Co at 2.48 Å", "Cl2": "2 Co at 2.46 Å (95° apart) and 2 Na at 2.78 and 2.83 Å"}, "shortest_distances_of_other_pairs_Å": {"Co–Co": 3.63, "Na–Co": 3.96}, "lowest_mixture_of_other_formulas": [{"formula": "CoCl2", "space_group": "R-3m", "share_of_atoms": 0.692, "formation_energy_eV_per_atom": -1.074, "structure_is_from": "the Materials Project"}, {"formula": "NaCl", "space_group": "Fm-3m", "share_of_atoms": 0.308, "formation_energy_eV_per_atom": -2.086, "structure_is_from": "the Materials Project"}], "energy_above_that_mixture_meV_per_atom": 12}, "notes_on_the_results": {"notes": ["Through its 6 Cl, Na shares edges with 3 Na and 3 Co, and corners with 6 Co. Through its 6 Cl, Co shares edges with 2 Na and 4 Co, and corners with 4 Na.", "The relaxed crystal is itself among the listed phases, one built by analogy with a form of Na₂Mn₃Cl₈.", "Occupations of the d shells' natural orbitals, out of 1 for each spin, with U = 2.3 eV on Co: Co, majority 1.00 × 5 and minority 0.99 × 2, 0.14, 0.12, 0.03.", "The electrons with a U may settle in several states, and this is the lowest that a search found in this cell."]}, "run_times": {"relaxation_and_ground_state": ["The learned potential PET-OMat, first guess at the structure, which DFT may not use (13 atoms): 9 s on 4 vCPUs (Intel Xeon).", "r²SCAN+U single point, 14 runs: from 5 s (13 atoms, 25 k-points, light settings) to 37 s (13 atoms, 150 k-points, spin-polarised) on 4 vCPUs (Intel Xeon), summing to 4.9 min.", "r²SCAN+U single point, 7 runs (spin-polarised): from 8 s (26 atoms, 16 k-points, light settings) to 30 s (52 atoms, 16 k-points, light settings) on 16 vCPUs (Intel Xeon), summing to 2.0 min.", "r²SCAN+U search for the lowest filling of the orbitals, 2 runs (spin-polarised, light settings): 19 s (26 atoms, 4 k-points) and 79 s (13 atoms, 2×2×2 k-mesh) on 4 vCPUs (Intel Xeon).", "r²SCAN+U relaxation (13 atoms, 50 k-points, spin-polarised, 5 steps): 17 s on 16 vCPUs (Intel Xeon).", "r²SCAN+U single point with band energies, 2 runs (26 atoms, 75 k-points, spin-polarised): 41 s (bands at 21 k-points) and 69 s (bands at 27 k-points) on 16 vCPUs (Intel Xeon).", "Together these used 93 vCPU-minutes."]}}